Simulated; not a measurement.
{"formula": "Ag2GaSn", "space_group": "P4/mmm", "property": "orbital make-up of the electronic states", "method": {"name": "r²SCAN, with Löwdin's projections of the states", "program": "our DFT code", "known_error": "In our tests on 61 crystals, our DFT code and VASP agreed within 0.05 eV on a centre and 1 point on a share nine times in ten, but another choice of orbitals often changes a share by 10 to 60% of itself, and typically moves a centre by 0.1 eV, or by 0.3 for an early metal's d and 0.7 for a metal's p."}, "notes": ["Our DFT code projects the states on free atoms' orbitals, made orthogonal by Löwdin's method, and our own script averages over energy, so counts and shares are approximate.", "A shell's centre is the mean energy of the middle 80% of its filled states, over all its element's atoms, and its marks are the means around their 10% and 90% points. Its count includes its share of the bonds, so a formally empty shell has one too.", "Energies are from the Fermi level, and states are counted down to −12 eV, or −17 for Ga 4s, Ga 4p, Sn 5s and Sn 5p. A shell may have gaps between its marks, so its centre is a mean and needn't be a level. Weight in a distant band can pull a mark far out, and the centre too.", "Densities of states are of both spins, and are converged to about 5%, except beside narrow peaks and in dips. Those at the Fermi level are averaged over about 0.1 eV, so beside a steep edge they take in its tail.", "The rest of the states lies in shells that aren't named, such as most elements' outer s, or in no orbital, as between the atoms. Most metals' empty p shells aren't projected on, so their neighbours' counts and shares take in part of that weight.", "These states are calculated without spin–orbit coupling, which would split Sn 5p.", "The remaining notes are on the crystal's structure and ground state.", "r²SCAN puts grey tin, the reference for Sn, about 0.1 eV per atom too far below white tin, the metal (against the real difference in Mehl et al., arXiv:2010.07168). So a metal's formation energy can be about 0.1 eV too high for each Sn atom, as our fit to measured intermetallics also finds, with a wide scatter. That changes its energy above the hull only where elemental Sn is a competing phase."], "structure": {"cell": {"a": 4.205, "c": 4.379}, "sites": [["Ag", "2e", 0, 0.5, 0.5], ["Ga", "1a", 0, 0, 0], ["Sn", "1c", 0.5, 0.5, 0]], "relaxed_in": "r²SCAN", "starting_structure": "a calculated one from the Alexandria database"}, "values": {"filled_shells": {"Ag 4d": {"electrons_per_atom": 9.8, "centre_eV": -5.16, "lower_mark_eV": -6.2, "upper_mark_eV": -4.0}, "Ga 4s": {"electrons_per_atom": 1.4, "centre_eV": -5.83, "lower_mark_eV": -9.7, "upper_mark_eV": -1.1}, "Ga 4p": {"electrons_per_atom": 2.3, "centre_eV": -3.79, "lower_mark_eV": -8.7, "upper_mark_eV": -0.7}, "Sn 5s": {"electrons_per_atom": 1.5, "centre_eV": -7.21, "lower_mark_eV": -10.1, "upper_mark_eV": -1.6}, "Sn 5p": {"electrons_per_atom": 2.8, "centre_eV": -3.73, "lower_mark_eV": -7.6, "upper_mark_eV": -0.7}}, "states_at_the_fermi_level_per_eV_per_atom": 0.3, "mean_states_per_eV_per_atom_in_ranges_from_the_fermi_level": {"−1.5 to 0 eV": 0.34, "−0.3 to 0 eV": 0.3, "0 to 0.3 eV": 0.31, "0 to 1.5 eV": 0.33}, "shares_at_the_fermi_level_percent": {"Sn 5p": 32, "Ga 4p": 27, "Ga 4s": 11, "Ag 4d": 8, "Sn 5s": 7, "the rest": 14}, "states_at_the_fermi_level_per_eV_per_atom_of_its_element": {"Ag 4d": 0.05, "Ga 4s": 0.13, "Ga 4p": 0.32, "Sn 5s": 0.083, "Sn 5p": 0.39}}, "ground_state": {"method": "r²SCAN", "program": "our DFT code", "energy_above_hull_meV_per_atom": 143, "magnetic_order": "none"}, "notes_on_the_results": {"notes": ["Within 1.5 eV of the Fermi level the density of states, per eV and atom and averaged over about 0.1 eV, is highest (0.35) at the lower end of that range. Within 1.5 eV of the Fermi level it is lowest (0.30) at −0.05 eV."]}, "run_times": {"this_property": ["Our DFT code, r²SCAN single point with density of states (4 atoms, 648 k-points, 3,840-point k-mesh for the density of states): 31 s on 4 vCPUs (Intel Xeon)."]}}